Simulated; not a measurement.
{"material": "amorphous Ti₀.₉P₀.₁O₂.₀₅ on InP", "family": "amorphous insulators on silicon, germanium and other cubic channels", "design": {"channel": "InP", "host": "Ti", "guest": "P", "share": 0.1, "nitrogen": 0}, "what": "one periodic stack of amorphous Ti₀.₉P₀.₁O₂.₀₅ and InP(001), with two interfaces", "formula": "In48Ti40O102P44", "method": "A stack is periodic, with two abrupt interfaces on InP(001), and has no native oxide, interlayer, hydrogen or fixed charge. Both of the channel's faces end in In. The insulator has just enough extra anions to take the electrons of the faces' cut bonds. The insulator was melted and quenched between the faces by the learned potential PET-MAD, with every mass set to 25 u, under restraints that keep the channel whole, its back bonds free of anions, the anions apart and the film unpolarised. Then r²SCAN relaxed it for up to about eight steps at one k-point, with the channel's inner planes held, and lined up the two sides by the potentials at their atoms. The insulator's edges are medians over 6 cells of the glass alone, which PET-MAD quenched and r²SCAN relaxed. They are from PBE0 with 1/ε∞ of exact exchange, in one snapshot of PET-MAD's zero-point and 300 K vibrations. The channel's edges are HSE06's at r²SCAN's lattice, with the valence edge raised as spin–orbit coupling raises r²SCAN's. The code is our DFT code, but for the channel's lattice and spin–orbit shift and the glass's ε∞, which are VASP's.", "check_against_measurements": {"summary": "This method failed its check, against internal photoemission from one group on 12 channels and photoemission from seven groups on silicon. Between channels, a change in the insulator's conduction edge over the channel's valence edge was 0.68 eV off (root mean square), where 0.5 was allowed and predicting no change gives 0.70. A change of insulator was 0.69 eV off for electrons, against 0.64, and 0.87 for holes, against 0.92. Without silica, both were about twice as far off as predicting no change. Against internal photoemission, the conduction edges of insulators other than silica lay 0.5 eV too low on silicon, on average, and 0.5 eV too high on germanium. Barriers for holes were 0.7 eV too high on average, and Al₂O₃'s and HfO₂'s on silicon 0.9 to 2.3 eV too high. Nine of the alloy channels weren't compared, SiGe among them. The channel's gap, which the barrier for electrons subtracts, is unchecked, as are the density, the permittivity and the bonds.", "properties": {}}, "caveats": ["The potential feels no long-range field, and it sets where the ions near the interface end up, and so the interface's dipole. Melting eight pairs again in r²SCAN moved their mean barriers by up to 0.7 eV, and the standard errors leave that out.", "A stack has a gap if r²SCAN gives it over 0.3 eV at its one k-point. The others are averaged in, and the mean is unsound if they are the majority.", "By our own rule, a cell is partly crystallised if its cations' strongest Bragg peak is over half a perfect crystal's. Glassy ones have 0.15 to 0.4 of it, and some lie between.", "The hybrid's gaps of these glasses can miss those of real films by about 2 eV either way. Silica's is 9.9 eV against a measured 8.9 (Afanas'ev and Stesmans, 2000)."], "this_stack": {"electron_barrier_ev": 1.329, "hole_barrier_ev": 2.452, "r2scan_gap_at_one_k_point_ev": 1.704}, "mean_of_all_stacks": {"electron_barrier_ev": 1.462, "hole_barrier_ev": 2.32, "percent_with_a_gap": 100.0}, "partly_crystallised": false, "strongest_bragg_peak_of_the_cations": 0.283, "mean_atom_of_the_channel_faces": {"bonds_to_insulator_anions": 2.562, "bonds_to_insulator_cations": 0.562, "bonds_along_the_face": 0.0, "share_with_under_four_bonds": 0.0}, "largest_force_left_ev_angstrom": 0.097, "quench_ps": 14.4, "structure_from_learned_potential": {"lattice_angstrom": [[11.81, 0.0, 0.0], [0.0, 11.81, 0.0], [0.0, 0.0, 32.872]], "sites_fractional": [["In", 0.0128, 0.0182, 0.4411], ["In", 0.247, 0.222, 0.4524], ["In", 0.037, 0.5052, 0.4556], ["In", 0.2375, 0.7449, 0.4627], ["In", 0.5339, 0.0048, 0.4384], ["In", 0.7644, 0.2673, 0.4578], ["In", 0.5001, 0.5233, 0.4361], ["In", 0.7496, 0.714, 0.4522], ["P", 0.1343, 0.3659, 0.4071], ["P", 0.3814, 0.1214, 0.4043], ["P", 0.1289, 0.8673, 0.406], ["P", 0.3562, 0.6409, 0.402], ["P", 0.6302, 0.3757, 0.4066], ["P", 0.8735, 0.1399, 0.405], ["P", 0.6386, 0.8563, 0.4013], ["P", 0.8922, 0.6155, 0.4063], ["In", 0.0025, 0.2555, 0.3594], ["In", 0.2503, 0.9964, 0.3601], ["In", 0.9993, 0.7504, 0.3599], ["In", 0.248, 0.4982, 0.3596], ["In", 0.5037, 0.2535, 0.36], ["In", 0.753, 0.0013, 0.3604], ["In", 0.4976, 0.7509, 0.3583], ["In", 0.7555, 0.5011, 0.3606], ["P", 0.125, 0.125, 0.3144], ["P", 0.375, 0.375, 0.3144], ["P", 0.125, 0.625, 0.3144], ["P", 0.375, 0.875, 0.3144], ["P", 0.625, 0.125, 0.3144], ["P", 0.875, 0.375, 0.3144], ["P", 0.625, 0.625, 0.3144], ["P", 0.875, 0.875, 0.3144], ["In", 0.0, 0.0, 0.2694], ["In", 0.25, 0.25, 0.2694], ["In", 0.0, 0.5, 0.2694], ["In", 0.25, 0.75, 0.2694], ["In", 0.5, 0.0, 0.2694], ["In", 0.75, 0.25, 0.2694], ["In", 0.5, 0.5, 0.2694], ["In", 0.75, 0.75, 0.2694], ["P", 0.125, 0.375, 0.2245], ["P", 0.375, 0.125, 0.2245], ["P", 0.125, 0.875, 0.2245], ["P", 0.375, 0.625, 0.2245], ["P", 0.625, 0.375, 0.2245], ["P", 0.875, 0.125, 0.2245], ["P", 0.625, 0.875, 0.2245], ["P", 0.875, 0.625, 0.2245], ["In", 0.0, 0.25, 0.1796], ["In", 0.25, 0.0, 0.1796], ["In", 0.0, 0.75, 0.1796], ["In", 0.25, 0.5, 0.1796], ["In", 0.5, 0.25, 0.1796], ["In", 0.75, 0.0, 0.1796], ["In", 0.5, 0.75, 0.1796], ["In", 0.75, 0.5, 0.1796], ["P", 0.125, 0.125, 0.1347], ["P", 0.375, 0.375, 0.1347], ["P", 0.125, 0.625, 0.1347], ["P", 0.375, 0.875, 0.1347], ["P", 0.625, 0.125, 0.1347], ["P", 0.875, 0.375, 0.1347], ["P", 0.625, 0.625, 0.1347], ["P", 0.875, 0.875, 0.1347], ["In", 0.0008, 0.9976, 0.0936], ["In", 0.2525, 0.2499, 0.0895], ["In", 0.9979, 0.4992, 0.0903], ["In", 0.2561, 0.7444, 0.0901], ["In", 0.501, 0.998, 0.089], ["In", 0.754, 0.2475, 0.0904], ["In", 0.494, 0.5058, 0.0914], ["In", 0.7444, 0.7549, 0.0868], ["P", 0.1254, 0.3764, 0.0468], ["P", 0.3785, 0.1243, 0.0433], ["P", 0.1319, 0.8814, 0.0514], ["P", 0.3696, 0.6164, 0.0421], ["P", 0.6274, 0.3847, 0.0517], ["P", 0.8716, 0.1081, 0.0493], ["P", 0.6094, 0.8735, 0.0391], ["P", 0.8739, 0.6228, 0.0436], ["In", 0.0094, 0.2277, 0.0113], ["In", 0.2369, 0.0082, 0.0014], ["In", 0.0151, 0.7507, 0.0085], ["In", 0.2381, 0.4981, 0.9942], ["In", 0.5211, 0.25, 0.0069], ["In", 0.7482, 0.995, 0.9977], ["In", 0.4635, 0.7564, 0.992], ["In", 0.7186, 0.5238, 0.0027], ["O", 0.8836, 0.8671, 0.9862], ["O", 0.2086, 0.7832, 0.8896], ["O", 0.9822, 0.0006, 0.907], ["Ti", 0.4236, 0.3079, 0.9173], ["Ti", 0.4915, 0.3836, 0.831], ["O", 0.8797, 0.4363, 0.5672], ["O", 0.4696, 0.2448, 0.8566], ["O", 0.1559, 0.0854, 0.4757], ["O", 0.6974, 0.1101, 0.6553], ["Ti", 0.6146, 0.9444, 0.6573], ["O", 0.3703, 0.6319, 0.6203], ["O", 0.9137, 0.0926, 0.6084], ["O", 0.9866, 0.5894, 0.5107], ["O", 0.6659, 0.7827, 0.86], ["O", 0.8741, 0.3855, 0.8411], ["O", 0.9931, 0.6185, 0.5947], ["O", 0.3693, 0.1248, 0.69], ["Ti", 0.8362, 0.741, 0.8564], ["Ti", 0.9069, 0.5104, 0.6129], ["O", 0.4535, 0.5071, 0.4985], ["Ti", 0.6176, 0.2025, 0.8736], ["Ti", 0.7647, 0.0597, 0.6003], ["O", 0.7728, 0.978, 0.9332], ["O", 0.8962, 0.2656, 0.9663], ["O", 0.7171, 0.4126, 0.9553], ["O", 0.6285, 0.8922, 0.7106], ["Ti", 0.7126, 0.2619, 0.6639], ["O", 0.2322, 0.5284, 0.7486], ["O", 0.5033, 0.3451, 0.775], ["Ti", 0.215, 0.7639, 0.9444], ["Ti", 0.9624, 0.7381, 0.7573], ["Ti", 0.3868, 0.5985, 0.8897], ["O", 0.8649, 0.2686, 0.6848], ["O", 0.5549, 0.6201, 0.894], ["O", 0.5702, 0.2399, 0.9243], ["Ti", 0.1026, 0.7832, 0.8487], ["Ti", 0.6852, 0.929, 0.8914], ["O", 0.4307, 0.4407, 0.8862], ["O", 0.3019, 0.2131, 0.9125], ["O", 0.6685, 0.648, 0.6944], ["O", 0.7513, 0.9996, 0.5431], ["O", 0.4986, 0.5117, 0.7286], ["O", 0.9783, 0.0024, 0.5035], ["Ti", 0.9144, 0.2588, 0.8679], ["Ti", 0.2421, 0.7236, 0.6233], ["Ti", 0.4307, 0.4712, 0.607], ["O", 0.3277, 0.3339, 0.7216], ["Ti", 0.6326, 0.1111, 0.5202], ["O", 0.5828, 0.8493, 0.929], ["O", 0.5821, 0.5193, 0.8239], ["O", 0.9473, 0.7481, 0.812], ["O", 0.7485, 0.2308, 0.5196], ["P", 0.4074, 0.9131, 0.5195], ["O", 0.1509, 0.6484, 0.9784], ["O", 0.0477, 0.9453, 0.6616], ["Ti", 0.4744, 0.7512, 0.6006], ["Ti", 0.4188, 0.2632, 0.6851], ["O", 0.5355, 0.232, 0.5267], ["O", 0.043, 0.3478, 0.7161], ["O", 0.6554, 0.1124, 0.4632], ["Ti", 0.3064, 0.4745, 0.5141], ["O", 0.4832, 0.0036, 0.6421], ["O", 0.8219, 0.7706, 0.743], ["O", 0.8819, 0.4104, 0.4737], ["O", 0.1657, 0.6884, 0.8103], ["O", 0.2251, 0.0714, 0.6297], ["O", 0.0933, 0.455, 0.8026], ["O", 0.1374, 0.1423, 0.9752], ["O", 0.4181, 0.3519, 0.9696], ["Ti", 0.7532, 0.2669, 0.9514], ["Ti", 0.6453, 0.7109, 0.9242], ["O", 0.9791, 0.7639, 0.8854], ["O", 0.7323, 0.4344, 0.7691], ["O", 0.7018, 0.4428, 0.6878], ["O", 0.9258, 0.1393, 0.8338], ["O", 0.6522, 0.3316, 0.8411], ["Ti", 0.2151, 0.5442, 0.8192], ["O", 0.3576, 0.6606, 0.9398], ["O", 0.6467, 0.1479, 0.5787], ["O", 0.5596, 0.5387, 0.6418], ["Ti", 0.3731, 0.4492, 0.7522], ["O", 0.0561, 0.8423, 0.7288], ["O", 0.5956, 0.6412, 0.4688], ["O", 0.0565, 0.2116, 0.6567], ["O", 0.383, 0.8294, 0.4847], ["O", 0.14, 0.7522, 0.6673], ["O", 0.0744, 0.8377, 0.9534], ["O", 0.0813, 0.9282, 0.8322], ["Ti", 0.5671, 0.6743, 0.8332], ["O", 0.9841, 0.4125, 0.6482], ["O", 0.9942, 0.594, 0.7408], ["O", 0.6191, 0.0481, 0.8679], ["Ti", 0.3295, 0.0014, 0.6571], ["Ti", 0.6392, 0.3076, 0.5585], ["P", 0.6715, 0.5513, 0.6628], ["Ti", 0.0856, 0.4739, 0.7486], ["O", 0.7591, 0.6303, 0.5149], ["O", 0.6767, 0.1682, 0.9885], ["O", 0.3133, 0.8628, 0.9731], ["O", 0.3026, 0.9838, 0.5293], ["O", 0.2348, 0.9234, 0.6977], ["O", 0.1801, 0.3844, 0.9515], ["O", 0.6206, 0.6546, 0.9759], ["O", 0.8251, 0.9135, 0.8559], ["Ti", 0.6702, 0.761, 0.7334], ["Ti", 0.8401, 0.497, 0.518], ["O", 0.8002, 0.7488, 0.917], ["O", 0.3121, 0.4741, 0.5689], ["O", 0.4024, 0.3482, 0.6391], ["O", 0.7311, 0.9246, 0.6207], ["O", 0.9328, 0.8049, 0.5531], ["Ti", 0.7449, 0.4558, 0.8232], ["Ti", 0.5989, 0.5712, 0.5221], ["O", 0.098, 0.0165, 0.5719], ["O", 0.7065, 0.3216, 0.6161], ["O", 0.5346, 0.4248, 0.572], ["O", 0.4161, 0.6825, 0.8422], ["O", 0.5766, 0.2774, 0.7005], ["O", 0.8168, 0.8602, 0.4742], ["Ti", 0.6082, 0.4062, 0.7369], ["P", 0.1207, 0.8671, 0.6891], ["Ti", 0.0407, 0.7015, 0.547], ["O", 0.2406, 0.5513, 0.8724], ["O", 0.7838, 0.6027, 0.8413], ["Ti", 0.1394, 0.9799, 0.5217], ["O", 0.4533, 0.857, 0.5576], ["O", 0.2714, 0.3381, 0.4968], ["O", 0.5639, 0.7968, 0.638], ["O", 0.2072, 0.5774, 0.4856], ["Ti", 0.9235, 0.8701, 0.9321], ["O", 0.5047, 0.9919, 0.5036], ["Ti", 0.9584, 0.9995, 0.8536], ["Ti", 0.8633, 0.9118, 0.5209], ["O", 0.3296, 0.8446, 0.6255], ["O", 0.0493, 0.2603, 0.8932], ["Ti", 0.062, 0.0673, 0.6241], ["O", 0.6881, 0.4365, 0.5219], ["P", 0.9871, 0.306, 0.6759], ["O", 0.5511, 0.656, 0.5639], ["O", 0.1782, 0.7183, 0.5751], ["O", 0.7722, 0.573, 0.634], ["Ti", 0.1627, 0.2484, 0.9314], ["O", 0.5984, 0.7268, 0.7806], ["O", 0.7771, 0.2227, 0.8954], ["O", 0.1287, 0.8248, 0.508], ["O", 0.3527, 0.4574, 0.8094]]}, "structure_after_r2scan": {"lattice_angstrom": [[11.81, 0.0, 0.0], [0.0, 11.81, 0.0], [0.0, 0.0, 32.872]], "sites_fractional": [["In", 0.0086, 0.0155, 0.4396], ["In", 0.2387, 0.2191, 0.4527], ["In", 0.0282, 0.5031, 0.4542], ["In", 0.2326, 0.7417, 0.4609], ["In", 0.5268, 0.0053, 0.4367], ["In", 0.7599, 0.2682, 0.4577], ["In", 0.4932, 0.5149, 0.4341], ["In", 0.7362, 0.7083, 0.4528], ["P", 0.1299, 0.3636, 0.4067], ["P", 0.3759, 0.1234, 0.4039], ["P", 0.1257, 0.8654, 0.4053], ["P", 0.3523, 0.6385, 0.4014], ["P", 0.6279, 0.3723, 0.4055], ["P", 0.8691, 0.1391, 0.4049], ["P", 0.6338, 0.8546, 0.4018], ["P", 0.8856, 0.616, 0.4069], ["In", 0.9999, 0.2526, 0.3592], ["In", 0.2479, 0.9949, 0.3598], ["In", 0.9961, 0.7477, 0.3598], ["In", 0.2448, 0.4949, 0.3594], ["In", 0.5017, 0.2516, 0.3593], ["In", 0.7508, 0.9986, 0.3606], ["In", 0.4949, 0.7481, 0.3582], ["In", 0.7537, 0.4995, 0.3604], ["P", 0.125, 0.125, 0.3144], ["P", 0.375, 0.375, 0.3144], ["P", 0.125, 0.625, 0.3144], ["P", 0.375, 0.875, 0.3144], ["P", 0.625, 0.125, 0.3144], ["P", 0.875, 0.375, 0.3144], ["P", 0.625, 0.625, 0.3144], ["P", 0.875, 0.875, 0.3144], ["In", 0.0, 0.0, 0.2694], ["In", 0.25, 0.25, 0.2694], ["In", 0.0, 0.5, 0.2694], ["In", 0.25, 0.75, 0.2694], ["In", 0.5, 0.0, 0.2694], ["In", 0.75, 0.25, 0.2694], ["In", 0.5, 0.5, 0.2694], ["In", 0.75, 0.75, 0.2694], ["P", 0.125, 0.375, 0.2245], ["P", 0.375, 0.125, 0.2245], ["P", 0.125, 0.875, 0.2245], ["P", 0.375, 0.625, 0.2245], ["P", 0.625, 0.375, 0.2245], ["P", 0.875, 0.125, 0.2245], ["P", 0.625, 0.875, 0.2245], ["P", 0.875, 0.625, 0.2245], ["In", 0.0, 0.25, 0.1796], ["In", 0.25, 0.0, 0.1796], ["In", 0.0, 0.75, 0.1796], ["In", 0.25, 0.5, 0.1796], ["In", 0.5, 0.25, 0.1796], ["In", 0.75, 0.0, 0.1796], ["In", 0.5, 0.75, 0.1796], ["In", 0.75, 0.5, 0.1796], ["P", 0.125, 0.125, 0.1347], ["P", 0.375, 0.375, 0.1347], ["P", 0.125, 0.625, 0.1347], ["P", 0.375, 0.875, 0.1347], ["P", 0.625, 0.125, 0.1347], ["P", 0.875, 0.375, 0.1347], ["P", 0.625, 0.625, 0.1347], ["P", 0.875, 0.875, 0.1347], ["In", 0.0016, 0.9962, 0.0935], ["In", 0.2568, 0.2479, 0.0896], ["In", 0.9989, 0.4997, 0.0906], ["In", 0.2563, 0.7448, 0.0893], ["In", 0.5011, 0.9996, 0.0876], ["In", 0.7501, 0.2504, 0.0903], ["In", 0.4923, 0.5074, 0.0902], ["In", 0.7447, 0.7556, 0.0866], ["P", 0.1319, 0.3793, 0.0483], ["P", 0.386, 0.1316, 0.0397], ["P", 0.1336, 0.8841, 0.0498], ["P", 0.3702, 0.6194, 0.0401], ["P", 0.6232, 0.3846, 0.0486], ["P", 0.8702, 0.1093, 0.0501], ["P", 0.6119, 0.8749, 0.0373], ["P", 0.8781, 0.6259, 0.0429], ["In", 0.0172, 0.226, 0.0163], ["In", 0.2403, 0.0135, 0.0009], ["In", 0.0204, 0.7509, 0.0064], ["In", 0.2449, 0.4898, 0.9924], ["In", 0.525, 0.2583, 0.9977], ["In", 0.7533, 0.998, 0.9969], ["In", 0.4658, 0.7602, 0.99], ["In", 0.7225, 0.5264, 0.0032], ["O", 0.8859, 0.8699, 0.9839], ["O", 0.2098, 0.7903, 0.8868], ["O", 0.9797, 0.0012, 0.905], ["Ti", 0.3947, 0.3195, 0.9163], ["Ti", 0.4805, 0.385, 0.8302], ["O", 0.8633, 0.4333, 0.5667], ["O", 0.4565, 0.2486, 0.8587], ["O", 0.1514, 0.0787, 0.475], ["O", 0.6861, 0.1098, 0.6529], ["Ti", 0.605, 0.9364, 0.6534], ["O", 0.3601, 0.6307, 0.6217], ["O", 0.9046, 0.0938, 0.6059], ["O", 0.9717, 0.5906, 0.5091], ["O", 0.663, 0.7902, 0.8579], ["O", 0.8606, 0.3874, 0.8368], ["O", 0.991, 0.6121, 0.5931], ["O", 0.3642, 0.1295, 0.6818], ["Ti", 0.8296, 0.7463, 0.8529], ["Ti", 0.902, 0.5079, 0.6116], ["O", 0.4411, 0.4931, 0.4951], ["Ti", 0.6008, 0.2121, 0.8798], ["Ti", 0.7552, 0.0599, 0.5992], ["O", 0.7704, 0.9779, 0.9315], ["O", 0.9313, 0.2606, 0.9626], ["O", 0.7418, 0.4125, 0.957], ["O", 0.6185, 0.892, 0.7075], ["Ti", 0.7044, 0.2605, 0.6623], ["O", 0.2203, 0.5248, 0.7475], ["O", 0.4913, 0.3418, 0.7741], ["Ti", 0.2189, 0.7655, 0.9425], ["Ti", 0.9572, 0.7406, 0.7534], ["Ti", 0.3882, 0.6087, 0.8861], ["O", 0.8574, 0.2668, 0.6824], ["O", 0.5586, 0.619, 0.8906], ["O", 0.5363, 0.245, 0.9299], ["Ti", 0.1034, 0.7887, 0.8473], ["Ti", 0.6789, 0.9335, 0.8911], ["O", 0.4229, 0.4476, 0.8837], ["O", 0.2702, 0.2338, 0.9108], ["O", 0.6594, 0.6452, 0.6938], ["O", 0.7424, 0.9956, 0.542], ["O", 0.4861, 0.5076, 0.7263], ["O", 0.9702, 0.9969, 0.5015], ["Ti", 0.8992, 0.2599, 0.8634], ["Ti", 0.2307, 0.7188, 0.6205], ["Ti", 0.4322, 0.4813, 0.6021], ["O", 0.3191, 0.3326, 0.7181], ["Ti", 0.628, 0.1041, 0.5184], ["O", 0.5805, 0.8472, 0.9282], ["O", 0.5687, 0.5198, 0.8189], ["O", 0.9287, 0.755, 0.8069], ["O", 0.7461, 0.2226, 0.5193], ["P", 0.4017, 0.911, 0.5184], ["O", 0.163, 0.6492, 0.9764], ["O", 0.0381, 0.9473, 0.6599], ["Ti", 0.4606, 0.7513, 0.5989], ["Ti", 0.4118, 0.2694, 0.6802], ["O", 0.5313, 0.2305, 0.5239], ["O", 0.0336, 0.3456, 0.715], ["O", 0.6508, 0.1103, 0.4621], ["Ti", 0.2946, 0.4716, 0.5121], ["O", 0.4753, 0.9962, 0.6365], ["O", 0.8225, 0.7762, 0.7339], ["O", 0.8784, 0.407, 0.4732], ["O", 0.1537, 0.6879, 0.8082], ["O", 0.216, 0.0719, 0.6246], ["O", 0.0824, 0.4544, 0.8024], ["O", 0.1358, 0.1443, 0.9759], ["O", 0.3895, 0.3754, 0.9681], ["Ti", 0.7832, 0.2693, 0.9528], ["Ti", 0.6461, 0.7093, 0.9228], ["O", 0.9757, 0.7657, 0.8804], ["O", 0.7204, 0.4277, 0.7678], ["O", 0.6934, 0.4408, 0.6867], ["O", 0.9115, 0.1368, 0.8311], ["O", 0.638, 0.3389, 0.8452], ["Ti", 0.2046, 0.5442, 0.8179], ["O", 0.3656, 0.6734, 0.9358], ["O", 0.6353, 0.1434, 0.5767], ["O", 0.5597, 0.5391, 0.6386], ["Ti", 0.3624, 0.445, 0.7505], ["O", 0.0569, 0.8443, 0.7272], ["O", 0.5872, 0.6279, 0.469], ["O", 0.0496, 0.2084, 0.6558], ["O", 0.3782, 0.8259, 0.4841], ["O", 0.1291, 0.7544, 0.6639], ["O", 0.0701, 0.8281, 0.9494], ["O", 0.0766, 0.9312, 0.8287], ["Ti", 0.5722, 0.6757, 0.8305], ["O", 0.9805, 0.4087, 0.6461], ["O", 0.9867, 0.5939, 0.7391], ["O", 0.6109, 0.0603, 0.8722], ["Ti", 0.3218, 0.0028, 0.6515], ["Ti", 0.6357, 0.3021, 0.5547], ["P", 0.6678, 0.55, 0.6618], ["Ti", 0.0745, 0.4719, 0.7481], ["O", 0.7402, 0.6232, 0.5199], ["O", 0.6924, 0.1743, 0.9841], ["O", 0.311, 0.8679, 0.9712], ["O", 0.2942, 0.9755, 0.5297], ["O", 0.23, 0.9249, 0.6924], ["O", 0.1482, 0.3901, 0.9521], ["O", 0.6228, 0.6521, 0.9737], ["O", 0.8195, 0.9169, 0.8553], ["Ti", 0.6688, 0.7638, 0.7299], ["Ti", 0.8289, 0.4941, 0.5173], ["O", 0.7998, 0.7473, 0.9147], ["O", 0.3114, 0.4767, 0.5668], ["O", 0.404, 0.3574, 0.6347], ["O", 0.7263, 0.9224, 0.6191], ["O", 0.9281, 0.8021, 0.5537], ["Ti", 0.7304, 0.4581, 0.8215], ["Ti", 0.5854, 0.5565, 0.5227], ["O", 0.0847, 0.0046, 0.5708], ["O", 0.6971, 0.3173, 0.6142], ["O", 0.5397, 0.4308, 0.5663], ["O", 0.4216, 0.6927, 0.8395], ["O", 0.5665, 0.2765, 0.6988], ["O", 0.8102, 0.8493, 0.4759], ["Ti", 0.5964, 0.4024, 0.7356], ["P", 0.1143, 0.8691, 0.6861], ["Ti", 0.0338, 0.6982, 0.5446], ["O", 0.2396, 0.5602, 0.8704], ["O", 0.7649, 0.6082, 0.838], ["Ti", 0.1314, 0.9733, 0.5204], ["O", 0.4567, 0.8586, 0.5557], ["O", 0.252, 0.3349, 0.4979], ["O", 0.5587, 0.789, 0.6352], ["O", 0.1954, 0.5744, 0.4838], ["Ti", 0.9216, 0.8691, 0.9299], ["O", 0.4936, 0.9944, 0.5015], ["Ti", 0.9538, 0.0002, 0.8516], ["Ti", 0.8573, 0.9075, 0.5211], ["O", 0.3178, 0.8415, 0.6198], ["O", 0.033, 0.2679, 0.8872], ["Ti", 0.0528, 0.0664, 0.6215], ["O", 0.6812, 0.4247, 0.514], ["P", 0.9803, 0.3036, 0.6744], ["O", 0.5172, 0.6422, 0.563], ["O", 0.1759, 0.7059, 0.5711], ["O", 0.7721, 0.5736, 0.635], ["Ti", 0.1279, 0.2563, 0.9323], ["O", 0.6065, 0.7301, 0.7784], ["O", 0.7685, 0.2311, 0.8969], ["O", 0.1201, 0.8195, 0.5064], ["O", 0.3415, 0.457, 0.8079]]}, "definitions": "The barrier for holes is the channel's valence edge less the insulator's, and that for electrons is the insulator's conduction edge less the channel's. By our own rule, the glass's valence edge passes over one filled level for every 20 anions, which in oxides usually puts it 0.2 to 0.7 eV under the highest, and with nitrogen can put it further. Its conduction edge passes over up to as many empty levels that are spread over fewer than ten atoms.", "run_times": ["r²SCAN and HSE06 on the channel's crystal in our DFT code (8 atoms): 28 s on 16 vCPUs (AMD EPYC).", "melt, quench and vibrations of the glass with PET-MAD, 6 runs (107 atoms): 1,741 to 2,108 s each on 4 vCPUs (AMD EPYC).", "r²SCAN relaxation of the glass in our DFT code, 6 runs (107 atoms): 352 to 681 s each on 16 vCPUs (AMD EPYC, Intel Xeon).", "levels of the glass in our DFT code, once with HSE06 and twice with dielectric-dependent PBE0, 6 runs (107 atoms): 315 to 547 s each on 16 vCPUs (AMD EPYC, Intel Xeon).", "melt and quench of the insulator on the channel with PET-MAD, 10 runs (234 atoms): 534 to 1,505 s each on 16 vCPUs (AMD EPYC, Intel Xeon).", "r²SCAN relaxation of the stack in our DFT code, 10 runs (234 atoms): 220 to 837 s each on 16 vCPUs (AMD EPYC, Intel Xeon)."]}